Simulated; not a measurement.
{"material": "HfRh₃ on AlGaN₂(0001)", "family": "contacts to nitride semiconductors", "design": {"semiconductor": "AlGaN2", "face": "(0001)", "contact": "HfRh3"}, "name": "HfRh₃ on AlGaN₂(0001)", "semiconductor": "AlGaN2", "semiconductor_face": "(0001)", "contact": "HfRh3", "contact_structure": "relaxed from COD 1537856", "contact_space_group": "Pm-3m", "spin": "none, so any magnetic order is left out", "terminating_element": null, "segregated_element": null, "method": "Periodic cells of alternating semiconductor and contact, each with two interfaces and its own orientation of the contact, which takes the strain. The learned potential PET-MAD chose each cell's endings and arrangement. Our DFT code then relaxed all but the semiconductor's middle in r²SCAN (PAW, 480 eV). A barrier joins r²SCAN's Fermi level to the bulk's HSE06 band edges through the electrostatic potential in that middle, with spin–orbit coupling in the valence edge. It is the named face's, and the interface energy is the mean of that face's and the opposite one's. The interface energy is against the bulk semiconductor and the strained contact, whose strain energy is the learned potential's, at the chemical potentials given, which are in the middle of any range that is left free, and against the pure element for any added atoms. That with no reservoir has each cell at the potentials that favour it least, of those that the two crystals allow with the difference between the two mixed elements held as given. A relaxation has settled once its forces are under 0.12 eV/Å and the next step promises under 0.03 eV, or once they are under 0.35 eV/Å and two steps have gained under 0.03 eV.", "check_against_measurements": {"summary": "This method failed its comparison with measurements on such contacts. Against published electron barriers of 13 contacts on GaN and AlN, it was 1.16 eV off (root mean square), though studies of n-type and p-type layers differ by more than that among themselves. Within one study, the difference between two contacts was 1.00 eV off, which is worse than the 0.42 eV of predicting none. AlGaN₂, BN, most compounds and interface energies are unchecked. That comparison came before the search was made to favour stoichiometric faces, and a rerun of most of its cases was still worse than predicting none. The calculated gaps of GaN and AlN are 3.15 and 5.61 eV, against a measured 3.43 (Liu et al., MRS Proceedings) and 6.02 (Physical Review B 82, 075208, 2010). So these values are this method's, and aren't known to be a real contact's.", "properties": {}}, "notes": ["across this face the ordered alloy is a stack of pure planes, and each face is tried with only three of its four endings, so which parent compound's layer the contact meets, and a surplus of up to a plane, needn't be a preference", "on this polar face the barrier is rough, as the potential's slope in the semiconductor's middle is followed in a straight line to the face", "every interface is clean and at 0 K; the search lets the outer 3 to 4 Å of each crystal mix, which for a reactive metal can take up most or all of the contact, as that may be only 11 Å thick", "the search is short and can miss the lowest arrangement, and the barriers have no image lowering or band bending", "the k-mesh is shifted to leave out the zone's centre, so states at a band's very edge aren't sampled; a negative barrier means that the Fermi level lies in the band, and its size is rough", "VASP supplied the band edges' small steps from the k-mesh to the true extrema, and the spin–orbit shift", "the two mixed elements' chemical potentials differ as the energies of formation of AlN and GaN do, or as nearly as the contact allows", "in choosing the cells, any more or less N than a stoichiometric face has was priced at whichever end of the semiconductor's range of chemical potentials favours it least", "AlGaN₂ is an ordered crystal, which stands for the alloy with equal parts", "the search could add or remove outer atoms, so the element that meets the contact needn't be the one that usually ends this face"], "caution": "Some of these results are doubtful; see the notes after them.", "electron_barrier_eV": 1.93, "hole_barrier_eV": 2.26, "hse06_band_gap_eV": 4.18, "interface_energy_J_per_m2": 1.04, "interface_energy_with_no_reservoir_J_per_m2": 1.69, "values_are": "means over the cells", "cells_without_a_result": 0, "barrier_standard_error_eV": 0.27, "barrier_standard_error_is": "from the 0.27 eV by which such a contact's cells usually scatter", "chemical_potentials_against_the_elements_eV": {"Al": -2.6, "Ga": -0.65, "N": -0.65, "Hf": -1.56, "Rh": -0.52}, "cells": [{"contact_face": "(111)", "contact_strains_percent": [-1.6, -1.6], "area_angstrom2": 25.7, "formula": "Al12Ga15Hf7N27Rh17", "electron_barrier_eV": 1.93, "hole_barrier_eV": 2.26, "interface_energy_J_per_m2": 1.04, "rough_electron_barrier_at_the_opposite_face_eV": 1.5, "k_mesh": [6, 6, 1], "largest_force_eV_per_angstrom": 0.015, "relaxation_settled": true, "thickest_mixed_layer_angstrom": 2.7, "contact_atoms": 24, "contact_atoms_over_3.6_angstrom_from_the_semiconductors": 12, "structure_from_the_learned_potential": {"lattice_angstrom": [[0.0, 5.448, 0.0], [-4.718, -2.724, 0.0], [1.468, -1.665, 37.098]], "species": ["Hf", "Rh", "Rh", "Rh", "Rh", "Rh", "Rh", "Hf", "N", "N", "N", "Ga", "Ga", "Ga", "N", "N", "N", "Al", "Al", "Al", "N", "N", "N", "Ga", "Ga", "Ga", "N", "N", "N", "Al", "Al", "Al", "N", "N", "N", "Ga", "Ga", "Ga", "N", "N", "N", "Al", "Al", "Al", "N", "N", "N", "Ga", "Ga", "Ga", "N", "N", "N", "Al", "Al", "Al", "N", "N", "Ga", "N", "Hf", "Ga", "Rh", "Rh", "Hf", "Ga", "Rh", "Rh", "Rh", "Hf", "Hf", "Rh", "Rh", "Rh", "Hf", "Rh", "Rh", "Rh"], "cartesian_positions_angstrom": [[-1.571, 0.913, -14.819], [-3.895, 2.275, -14.759], [-1.596, 3.666, -14.758], [-3.947, -0.488, -14.758], [-3.163, 0.842, -12.598], [-0.716, 5.016, -12.594], [-0.838, 2.325, -12.595], [-3.144, -1.811, -12.227], [-3.136, -0.069, -10.56], [-4.665, -2.682, -10.559], [-1.637, 2.747, -10.56], [-3.15, 1.754, -9.849], [-0.051, 1.849, -9.849], [-1.517, 4.566, -9.849], [-3.146, 1.807, -7.906], [-0.006, 1.82, -7.906], [-1.565, -0.906, -7.906], [0.003, 0.001, -7.31], [-1.576, 2.725, -7.31], [-3.145, -0.004, -7.31], [-3.146, -0.0, -5.433], [-0.0, 0.001, -5.433], [-1.575, 2.725, -5.433], [-4.719, -0.907, -4.751], [-1.573, 4.541, -4.751], [-3.146, 1.816, -4.751], [-4.718, -0.908, -2.798], [-1.573, 4.54, -2.798], [-3.145, 1.816, -2.798], [-3.145, 0.0, -2.226], [0.0, 0.0, -2.226], [-1.573, 2.724, -2.226], [-3.145, 0.0, -0.334], [0.0, 0.0, -0.334], [-1.573, 2.724, -0.334], [-4.718, -0.908, 0.334], [-1.573, 4.54, 0.334], [-3.145, 1.816, 0.334], [-4.718, -0.908, 2.3], [-1.573, 4.54, 2.3], [-3.145, 1.816, 2.3], [-3.145, 0.0, 2.872], [0.0, 0.0, 2.872], [-1.573, 2.724, 2.872], [-3.146, 0.003, 4.765], [0.0, -0.001, 4.776], [-1.574, 2.725, 4.773], [-4.715, -0.903, 5.422], [-1.579, 4.542, 5.423], [-3.144, 1.811, 5.43], [-1.581, -0.907, 7.392], [-3.143, 1.802, 7.411], [0.006, 1.824, 7.392], [-1.566, 2.729, 7.947], [-3.145, -0.017, 7.991], [-0.007, 5.456, 7.924], [-1.572, 2.747, 9.843], [-3.143, -0.049, 9.943], [-4.793, -0.895, 10.701], [-0.013, 5.486, 9.804], [-3.182, 1.841, 10.745], [-1.488, -0.895, 10.686], [-0.689, 3.395, 12.946], [-0.686, 0.593, 12.93], [-3.144, -0.728, 13.332], [-2.757, 1.993, 13.457], [-0.124, 1.97, 15.389], [-2.472, 0.592, 15.504], [-2.48, -2.093, 15.508], [-0.141, -0.762, 15.481], [-1.665, 1.972, 17.782], [-1.669, -0.757, 17.778], [0.68, 0.608, 17.742], [0.684, 3.329, 17.74], [1.462, 1.971, 20.063], [1.469, 4.697, 20.023], [-0.888, 3.326, 20.037], [-0.894, 0.608, 20.038]]}, "structure_relaxed_in_r2scan": {"lattice_angstrom": [[0.0, 5.448, 0.0], [-4.718, -2.724, 0.0], [1.485, -1.642, 37.089]], "species": ["Hf", "Rh", "Rh", "Rh", "Rh", "Rh", "Rh", "Hf", "N", "N", "N", "Ga", "Ga", "Ga", "N", "N", "N", "Al", "Al", "Al", "N", "N", "N", "Ga", "Ga", "Ga", "N", "N", "N", "Al", "Al", "Al", "N", "N", "N", "Ga", "Ga", "Ga", "N", "N", "N", "Al", "Al", "Al", "N", "N", "N", "Ga", "Ga", "Ga", "N", "N", "N", "Al", "Al", "Al", "N", "N", "Ga", "N", "Hf", "Ga", "Rh", "Rh", "Hf", "Ga", "Rh", "Rh", "Rh", "Hf", "Hf", "Rh", "Rh", "Rh", "Hf", "Rh", "Rh", "Rh"], "cartesian_positions_angstrom": [[-1.575, 0.91, -14.793], [-3.901, 2.274, -14.765], [-1.587, 3.661, -14.764], [-3.948, -0.483, -14.771], [-3.172, 0.853, -12.595], [-0.736, 5.006, -12.594], [-0.82, 2.313, -12.593], [-3.146, -1.822, -12.273], [-3.137, -0.062, -10.53], [-4.669, -2.686, -10.53], [-1.63, 2.748, -10.526], [-3.148, 1.756, -9.855], [-0.05, 1.848, -9.855], [-1.521, 4.568, -9.854], [-3.146, 1.809, -7.889], [-0.005, 1.82, -7.889], [-1.566, -0.904, -7.888], [0.003, 0.002, -7.315], [-1.575, 2.726, -7.315], [-3.145, -0.003, -7.315], [-3.145, -0.002, -5.423], [0.002, 0.001, -5.423], [-1.574, 2.725, -5.423], [-4.719, -0.907, -4.758], [-1.572, 4.541, -4.758], [-3.145, 1.815, -4.758], [-4.718, -0.908, -2.798], [-1.573, 4.54, -2.798], [-3.145, 1.816, -2.798], [-3.145, 0.0, -2.226], [0.0, 0.0, -2.226], [-1.573, 2.724, -2.226], [-3.145, 0.0, -0.334], [0.0, 0.0, -0.334], [-1.573, 2.724, -0.334], [-4.718, -0.908, 0.334], [-1.573, 4.54, 0.334], [-3.145, 1.816, 0.334], [-4.718, -0.908, 2.3], [-1.573, 4.54, 2.3], [-3.145, 1.816, 2.3], [-3.145, 0.0, 2.872], [0.0, 0.0, 2.872], [-1.573, 2.724, 2.872], [-3.146, -0.001, 4.759], [0.0, -0.001, 4.767], [-1.576, 2.722, 4.764], [-4.716, -0.905, 5.426], [-1.578, 4.539, 5.426], [-3.145, 1.809, 5.434], [-1.581, -0.909, 7.384], [-3.145, 1.803, 7.398], [0.002, 1.821, 7.384], [-1.568, 2.727, 7.959], [-3.146, -0.018, 7.995], [-0.01, 5.453, 7.937], [-1.575, 2.743, 9.839], [-3.142, -0.031, 9.913], [-4.776, -0.883, 10.73], [-0.013, 5.477, 9.805], [-3.182, 1.851, 10.744], [-1.503, -0.891, 10.715], [-0.685, 3.409, 12.947], [-0.699, 0.612, 12.928], [-3.147, -0.726, 13.336], [-2.763, 2.001, 13.452], [-0.116, 1.996, 15.371], [-2.432, 0.616, 15.496], [-2.447, -2.091, 15.505], [-0.12, -0.738, 15.459], [-1.644, 1.99, 17.792], [-1.655, -0.74, 17.767], [0.695, 0.627, 17.735], [0.701, 3.356, 17.731], [1.477, 1.99, 20.026], [1.476, 4.714, 20.029], [-0.88, 3.353, 20.042], [-0.88, 0.632, 20.041]]}}], "notes_on_the_results": {"notes": ["in its cell the two crystals have mixed, so the interface isn't abrupt: the barrier there is that of the mixed layer found, and not of the contact's own crystal and face, and the interface energy includes the heat of that reaction, as far as this thin cell and short search let it go", "the search could add or remove atoms at the chemical potentials given, as if from a reservoir, and the interface energy includes what that gained; had the two crystals been their only source, with pure elements left over or the alloy's proportions shifted, the same cells would give 1.69 J/m², or less if those elements reacted in turn"]}, "run_times": ["structure search with the learned potential PET-MAD, 2 runs (78 to 131 atoms): 435 to 701 s each on 16 vCPUs (AMD EPYC).", "r²SCAN relaxation in our DFT code (78 atoms): 279 s on 16 vCPUs (Intel Xeon).", "r²SCAN single point in our DFT code (78 atoms): 770 s on 16 vCPUs (Intel Xeon)."]}